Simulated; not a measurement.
{"formula": "BaCa(CO3)2", "space_group": "P2_1/m", "property": "lattice thermal conductivity", "of": {"temperature_K": 600}, "method": {"name": "the phonons' Boltzmann equation with three-phonon, four-phonon and isotope scattering, and wave-like tunnelling between branches, on forces from r²SCAN", "program": "The DFT code, phono3py 4.13 and FourPhonon 1.3, with our own scripts for the force constants", "known_error": "In our tests near 300 K, some in PBEsol, crystals that were too anharmonic for this method or had imaginary modes came out at 0.3 to 4 times the measured value."}, "notes": ["An element's sites are numbered in the order in which the structure lists them.", "Wavevectors q are in the reciprocal axes of the conventional cell.", "The remaining notes are on the crystal's structure and ground state.", "The gap in r²SCAN is typically 20 to 30% too narrow, by our tests."], "caution": "Some of these results are doubtful; see the notes after them.", "structure": {"cell": {"a": 6.541, "b": 5.249, "c": 8.093, "beta": 106.22}, "sites": [["Ba", "2e", 0.2102, 0.25, 0.3518], ["Ca", "2e", 0.3038, 0.25, 0.8767], ["C", "2e", 0.7478, 0.25, 0.399], ["C", "2e", 0.7531, 0.25, 0.8854], ["O", "2e", 0.6402, 0.25, 0.5086], ["O", "2e", 0.9374, 0.25, 0.8638], ["O", "4f", 0.1923, 0.5382, 0.6538], ["O", "4f", 0.3475, 0.5394, 0.1063]], "relaxed_in": "r²SCAN", "starting_structure": "a calculated one from the Materials Project"}, "values": {"conductivity_W_per_m_K": null}, "ground_state": {"method": "r²SCAN", "program": "dft", "energy_above_hull_meV_per_atom": 0, "magnetic_order": "none"}, "notes_on_the_results": {"notes": ["The conductivity isn't settled, since the calculation gives its phonons a mean width of 16.5% of their frequencies, counting none as over 100%, which is too wide for the method, whose limit is 8%. That width may be the method's error, since the crystal has stiff bonds, with phonons up to 1586 cm⁻¹, and where such bonds swing, as in a molecular ion, this method can overstate four-phonon scattering. Without four-phonon scattering, whose calculated rates are unsure once they are so high, the mean width would be 5.1%. The fitted force constants give no imaginary phonon.", "The solution itself came to 0.93 W/(m K), as a mean over directions. That and the figures below may be far off, and count as no values. In our tests, crystals that were too anharmonic mostly came out at 0.4 to 0.9 times their measured conductivities, but CuI at 4 times. The force constants were fitted to the forces in 70 randomly displaced supercells, with Born charges found by perturbation theory with r²SCAN.", "By direction, the solution came to 0.97 W/(m K) along a, 1.11 along b and 0.77 along c, and its principal values are 0.68, 0.99 and 1.11. The lowest lies 16° from the normal to a and b.", "The heat capacity is 2.59 MJ/(m³ K). In displacements as large as classical thermal motion's, the cubic forces are 19% of the harmonic ones. The strongest bonds set that figure, which says little of a loosely held atom. Over all the modes, most of which carry little heat, the phonons' widths are on average 16.5% of their frequencies, and would be 5.1% without four-phonon scattering. Four-phonon collisions make 41% of the scattering of those that carry the heat.", "Half of the heat is carried by phonons below 48 cm⁻¹, and nine tenths below 279, in a spectrum that reaches 1586 and whose widest gap runs from 369 to 673. Half is carried by free paths of over 3.8 nm, in modes that hold 0.51% of the heat capacity. Half is carried by phonons that are faster than 2.4 km/s, and half by those that live longer than 1.7 ps. These medians follow whichever modes still carry the heat, so more scattering can raise them.", "By frequency, in steps of 50 cm⁻¹ from zero, the shares of the heat are 53, 24, 5, 4, 3, 3, 3 and 0%, with 5% above 400. By branch, counted from the lowest at each wavevector, the first 6 carry 23, 26, 21, 3, 2 and 2%, and the other 54 together 24%.", "These are the 8 modes with the largest shares of the heat on this mesh of 315 wavevectors, each with its number of equivalent wavevectors, its frequency, speed and lifetime, and their joint share: branch 3 at q = (0, 1/9, 0), ×2, 42 cm⁻¹, 5.6 km/s, 3.3 ps, 4.5%; branch 1 at q = (0, 0, 1/5), ×2, 21 cm⁻¹, 2.6 km/s, 10 ps, 3.7%; branch 2 at q = (1/7, 0, 0), ×2, 19 cm⁻¹, 2.4 km/s, 13 ps, 3.4%; branch 3 at q = (0, 0, 1/5), ×2, 37 cm⁻¹, 4.1 km/s, 3.7 ps, 3.3%; branch 1 at q = (0, 1/9, 1/5), ×4, 26 cm⁻¹, 2.4 km/s, 6.5 ps, 3.2%; branch 2 at q = (0, 1/9, 1/5), ×4, 30 cm⁻¹, 2.7 km/s, 4.7 ps, 2.8%; branch 3 at q = (1/7, 1/9, 0), ×4, 51 cm⁻¹, 4.2 km/s, 1.8 ps, 2.5%; branch 2 at q = (1/7, 1/9, 0), ×4, 37 cm⁻¹, 3.2 km/s, 2.9 ps, 2.3%. The modes nearest Γ also stand for the longer waves that the mesh misses, so their shares, and those of the lowest frequencies, depend on the mesh. The four-phonon rates are sampled at random, so the lifetime and share of a mode that is scattered mostly that way can be far off.", "It would be 41% higher without four-phonon scattering, the same with one isotope of each element, and the same by relaxation times, which treat every collision as resisting the flow. Tunnelling between modes gives 60% of it, or 0.55 W/(m K), which is left out of the shares of the heat above. Our own correction for the longest sound waves, which phono3py's mesh samples poorly, gives 7% of the conductivity. In grains of 100 nm, whose walls scatter every phonon, it is 0.90 W/(m K), or 97% as much. Of the heat in those grains, tunnelling aside, half is carried below 51 cm⁻¹ and nine tenths below 291, and the lowest three branches carry 66%. With the bulk crystal's tunnelling, the conductivity within such a grain is 0.94 W/(m K) along a, 1.08 along b and 0.74 along c. Tunnelling isn't calculated again for the mean values without four-phonon scattering, with one isotope of each element and in grains, but is held at 0.55 W/(m K).", "By the fitted force constants, the lowest optical mode at Γ is 72 cm⁻¹, with 68% of its kinetic energy on Ba and 18% on O; and the lowest mode of the waves that double the cell, at q = (0, 0, 1/2), is 47 cm⁻¹, moving the atoms mostly along b, with 72% of its kinetic energy on Ba and 22% on O (16% on O3).", "At 600 K its phonons are strongly damped. Heat then also shifts their frequencies, which is left out, and can change the value by a third or more. The widths and the four-phonon share may be too high, and the conductivity too low, since the crystal has stiff bonds, with phonons up to 1586 cm⁻¹, and where such bonds swing, as in a molecular ion, this method can overstate four-phonon scattering.", "A separate calculation of its harmonic spectrum, by frozen waves, found no imaginary mode at its own wavevectors.", "The remaining notes are on the crystal's structure and ground state.", "The crystal's relaxation began in space group P2_1 with 20 atoms in the primitive cell, and ended within 0.03 Å of the higher symmetry of space group P2_1/m."]}, "run_times": {"this_property": ["Drawing of randomly displaced supercells: 3 s on 4 vCPUs (Intel Xeon).", "r²SCAN single point, 68 runs: from 8 s (100 atoms, 2 k-points) to 36 s (100 atoms, 2×2×2 k-mesh) on 16 vCPUs (AMD EPYC), summing to 15 min.", "r²SCAN single point, 6 runs (60 atoms, 4 k-points): 16 to 38 s each on 4 vCPUs (AMD EPYC), summing to 2.9 min.", "r²SCAN DFPT permittivity and Born charges with their ground state (20 atoms, 36 k-points, further k-points of its own for the field's response): 16 s on 16 vCPUs (AMD EPYC).", "phono3py and FourPhonon, phonon Boltzmann transport with three-phonon scattering and randomly sampled four-phonon processes, after a fit of force constants to given forces (20 atoms, 315 three-phonon q-points): 5.2 min on 16 vCPUs (AMD EPYC).", "Together these used 5.7 vCPU-hours."]}}